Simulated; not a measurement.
{"formula": "Pt3Bi2Sb", "space_group": "Cmcm", "property": "relaxed structure and formation energy", "method": {"name": "r²SCAN", "program": "dft", "known_error": "On compounds other than oxides and halides in our tests, it missed measured formation enthalpies by 0.06 eV per atom and volumes by 1.6% on average. Its competing phases and elements may have used any of our builds. Put on one zero, their energies agreed within 0.13 meV per atom in nine of ten, but about one magnetic run in fifty ended in another state."}, "notes": ["A learned potential took the relaxation's first steps, and DFT finished it. No distortion of lower symmetry was looked for, except any that an order of spins or orbitals brings, so the crystal may be unstable against one.", "The values with spin–orbit coupling rest on a further run, with no atom moved. All the others leave it out. In our tests on four compounds of Pb, formation energies lay 0.12 eV per atom below measured enthalpies on average without the coupling, and 0.03 below with it.", "The hull is built from a list of measured and predicted phases of these elements, in the same method. Most of those were relaxed by a learned potential and then loosely by DFT, which in a few left the potential's cell as it was.", "In our tests the cohesive energies of 22 transition metals missed by 0.4 eV per atom on average, and a compound carries its elements' errors in proportion.", "Without spin–orbit coupling, which lowers free atoms of Tl, Pb, Bi and Po, the cohesive energy is too high.", "The states at the Fermi level are averaged over about 0.1 eV.", "A label such as Pt1 counts that element's sites, in the structure's order.", "The formation energy is relative to fcc Pt, rhombohedral Bi and rhombohedral Sb.", "Our list of phases has no other structure of this formula, so none was compared."], "values": {"formation_energy_eV_per_atom": -0.332, "energy_above_hull_meV_per_atom": 0, "cohesive_energy_eV_per_atom": 4.36, "band_gap_eV": 0.0, "states_at_fermi_level_per_eV_per_atom": 0.45, "unenhanced_sommerfeld_coefficient_mJ_per_K2_per_mol_of_atoms": 1.05, "density_g_per_cm3": 13.98, "volume_Å3_per_atom": 22.27, "magnetic_order": "none", "formation_energy_with_spin_orbit_eV_per_atom": -0.235, "band_gap_with_spin_orbit_eV": 0.0, "states_at_fermi_level_with_spin_orbit_per_eV_per_atom": 0.47, "dimensions_of_bonding": 3, "is_polar": false, "nearest_neighbours_Å": {"Pt–Sb": 2.74, "Pt–Pt": 2.77, "Pt–Bi": 2.88}, "neighbours": {"Pt1": "2 Pt at 2.77 Å, 2 Sb at 2.79 Å and 4 Bi at 2.88 Å", "Pt2": "2 Sb at 2.74 Å, 2 Pt at 2.77 Å and 4 Bi (2 at 2.88 and 2 at 2.94 Å)", "Bi": "6 Pt (4 at 2.88 and 2 at 2.94 Å)", "Sb": "6 Pt (4 at 2.74 and 2 at 2.79 Å)"}, "shortest_distances_of_other_pairs_Å": {"Bi–Bi": 3.68, "Bi–Sb": 3.75, "Sb–Sb": 3.81}, "lowest_mixture_of_other_formulas": [{"formula": "PtBi", "space_group": "P6_3/mmc", "share_of_atoms": 0.667, "formation_energy_eV_per_atom": -0.277, "structure_is_from": "the Materials Project"}, {"formula": "Pt3Sb2", "space_group": "R32", "share_of_atoms": 0.208, "formation_energy_eV_per_atom": -0.387, "structure_is_from": "our own calculations"}, {"formula": "PtSb2", "space_group": "Pa-3", "share_of_atoms": 0.125, "formation_energy_eV_per_atom": -0.53, "structure_is_from": "the Materials Project"}], "energy_above_that_mixture_meV_per_atom": 0}, "structure": {"cell": {"a": 12.968, "b": 7.449, "c": 5.534}, "sites": [["Pt", "4a", 0, 0, 0], ["Pt", "8e", 0.3477, 0, 0], ["Bi", "8g", 0.1711, 0.163, 0.25], ["Sb", "4c", 0, 0.6755, 0.25]], "relaxed_in": "r²SCAN", "before_relaxation": {"source": "a calculated one from the Alexandria database", "space_group": "Cmcm", "cell": {"a": 13.135, "b": 7.514, "c": 5.565}, "sites": [["Pt", "4a", 0, 0, 0], ["Pt", "8e", 0.3494, 0, 0], ["Bi", "8g", 0.1715, 0.1624, 0.25], ["Sb", "4c", 0, 0.6761, 0.25]]}}, "notes_on_the_results": {"notes": ["The relaxed crystal is itself among the listed phases, one from Alexandria.", "No lower state came from starting with parallel spins."]}, "run_times": {"relaxation_and_ground_state": ["The learned potential PET-MAD, first guess at the structure, which DFT may not use (12 atoms): 15 s on 4 vCPUs (AMD EPYC).", "r²SCAN single point, 5 runs (12 atoms): from 13 s (120 k-points, light settings) to 28 s (320 k-points) on 4 vCPUs (AMD EPYC), summing to 99 s.", "r²SCAN relaxation (12 atoms, 175 k-points, 5 steps): 12 s on 16 vCPUs (AMD EPYC).", "r²SCAN single point with band energies (12 atoms, 189 k-points, bands at 166 k-points): 13 s on 16 vCPUs (AMD EPYC).", "r²SCAN single point with density of states (12 atoms, 90 k-points, 720-point k-mesh for the density of states): 15 s on 16 vCPUs (AMD EPYC).", "r²SCAN+SOC single point with density of states (12 atoms, 90 k-points, 720-point k-mesh for the density of states): 43 s on 16 vCPUs (AMD EPYC).", "Together these used 30 vCPU-minutes."]}}